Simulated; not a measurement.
{"formula": "NbMoO4", "space_group": "Cmmm", "property": "Raman spectrum", "method": {"name": "harmonic modes at Γ, from force constants by displacements in r²SCAN+U", "program": "The DFT code, with our own scripts for the modes and their symmetries", "known_error": "In our tests on 11 magnets with a gap, ten of them with a U, half of 62 measured Raman lines were met within 1.2%, and nine in ten within 3.8%; none of those crystals had an imaginary mode at Γ."}, "notes": ["Only a few kinds of bond are examined in naming a mode's motion, so it may also stretch others.", "Scattering by magnons is left out.", "The remaining notes are on the crystal's structure and ground state.", "The gap in r²SCAN+U may be too narrow, but a U on Mo or W can also open a gap in a crystal that is really a metal.", "r²SCAN+U can choose the wrong magnetic order, or give one to a crystal that really has none."], "caution": "Some of these results are doubtful; see the notes after them.", "values": {"lines_allowed_by_symmetry": 6, "strongest_line_cm-1": null, "strongest_line_percent_of_area": null, "strongest_line_efficiency_1e-9_per_cm_per_sr": null, "total_efficiency_1e-9_per_cm_per_sr": null, "lines": [{"frequency_cm-1": 130, "symmetry": "B1g", "kinetic_energy_and_motion": "O 100%"}, {"frequency_cm-1": 390, "symmetry": "B1g", "kinetic_energy_and_motion": "O 100%"}, {"frequency_cm-1": 444, "symmetry": "B3g", "kinetic_energy_and_motion": "O 100%; stretches Nb–O"}, {"frequency_cm-1": 466, "symmetry": "B2g", "kinetic_energy_and_motion": "O 100%"}, {"frequency_cm-1": 658, "symmetry": "Ag", "kinetic_energy_and_motion": "O 100%; stretches Nb–O"}, {"frequency_cm-1": 772, "symmetry": "Ag", "kinetic_energy_and_motion": "O 100%; stretches Nb–O"}], "optical_modes_by_where_symmetry_allows_them": {"Raman": "2Ag + 2B1g + B2g + B3g", "infrared": "3B1u + 3B2u + 3B3u"}}, "structure": {"cell": {"a": 6.738, "b": 6.817, "c": 3.126}, "sites": [["Nb", "2a", 0, 0, 0], ["Mo", "2c", 0.5, 0, 0.5], ["O", "4g", 0.2902, 0, 0], ["O", "4j", 0, 0.187, 0.5]], "relaxed_in": "r²SCAN+U (U = 2.7 eV on Mo)", "starting_structure": "a calculated one from the Materials Project"}, "ground_state": {"method": "r²SCAN+U", "program": "dft", "energy_above_hull_meV_per_atom": 13, "magnetic_order": "antiferromagnetic"}, "notes_on_the_results": {"notes": ["The lines' areas aren't calculated. The DFT code gives a magnet's only in a GGA, and in PBEsol without a U this one has no gap, or almost none.", "An imaginary frequency means that in r²SCAN+U the crystal would distort along that vibration. Moving the atoms along the vibration at 144i cm⁻¹ would lower the space group to Cmm2.", "An imaginary mode, B1u at 144i cm⁻¹, isn't Raman-active, and so isn't among the lines.", "Its harmonic spectrum, by frozen waves, has a mode of 144i cm⁻¹ at Γ, so the crystal may distort at 0 K, and all of this is for the undistorted structure.", "The remaining notes are on the crystal's structure and ground state.", "The crystal lies 13 meV per atom above another structure of this formula, one from our own calculations in space group I4_1md.", "A U works against bonds between atoms of Mo or W, and favours moments in their place. In this crystal, atoms of Mo or W have moments, and their polyhedra share edges or faces. Not all such neighbours really bond. But if these do, their moments, their couplings and the gap may be false, and a form with shorter bonds may be more stable. An oxide may also seem much more stable than it is: of 36 with such moments, the U lowered the energy above the hull in 28, and by over 100 meV per atom in 11."]}, "run_times": {"this_property": ["r²SCAN+U finite-difference Γ-point phonons with their ground state (12 atoms, 150 k-points, spin-polarised): 6.6 min on 4 vCPUs (AMD EPYC 9R45).", "PBEsol single point (12 atoms, 72 k-points, spin-polarised): 10 s on 4 vCPUs (AMD EPYC).", "Together these used 27 vCPU-minutes."]}}